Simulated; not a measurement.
{"subject": "A step of wet etching: the Si–O bond of Si(NH₂)₂(OH)–OSiH₃, attacked in water by water, helped by NH₃, with 3 further water molecules", "context": "The cluster is a free molecule that stands for one site of silicon oxynitride, with no lattice to hold it. The etchant is met in ammonia and the SC-1 clean. Clusters and etchants are crossed systematically, so this needn't be a workable etch, and one step's rate isn't a film's etch rate.", "cluster_smiles": "N[Si:1](N)(O)[O:2][SiH3]", "etchant_smiles": "[OH2:3].N", "numbered_atoms": "1 is the centre, 2 leaves it, and 3 or an atom like it attacks. Protons on N, O, S and halogens are free to move, so the names are of the starting forms.", "total_charge": 0, "method": {"search": "A learned potential (OrbMol-v2), with a correction for the solvent that we fitted to DFT, searched at random for the complexes, intermediates and saddles, with protons passing directly or by way of the other molecules. It kept only paths on which the named etchant breaks the named bond, though a water may bind the centre too, and which leave the cluster's other bonds whole. So an attack by another of the molecules, on another bond or on a capping group may be faster. Most of that search ran on a quicker network that we taught to copy the potential, which then refined the lowest. All structures are closed shells, so no path by way of radicals, or of the solid's own electrons and holes, was searched.", "structures_and_vibrations": "B3LYP-D4 in PySCF, in a C-PCM continuum of water with SMD's radii (but at least 2 Å for metals), then converged the lowest candidates, followed each saddle downhill to both its ends by relaxations in short steps, and gave the vibrations, by differences of its forces. Its basis is def2-SVP on H to F, and def2-TZVP on heavier atoms without the main groups' f functions, with diffuse functions on N, chalcogens and halogens. Every structure, vibration and energy here is from DFT or beyond. ", "energies": "Final energies are single points by PySCF, in the def2-TZVPD basis with density fitting, in SMD's continuum of water at 25 °C, with SMD18's radii for Br and I and at least 2 Å for each metal. Elements past Kr have def2's scalar-relativistic core potentials, and there is no other relativity, no spin–orbit coupling and no counterpoise correction. The second continuum is C-PCM, with 1.2 times the van der Waals radii (1.32 Å for H, and at least 2.4 Å for metals) and no surface tensions. The values in a vacuum are on the same structures. There most ions with two or more negative charges don't bind their last electrons, which only the basis holds in. CCSD(T) is a composite estimate of its basis limit in a vacuum, with ωB97M-V's solvation energy added: Hartree–Fock in quadruple zeta, MP2's correlation extrapolated from triple and quadruple zeta (both by PySCF), and Psi4's DLPNO-CCSD(T) less its local MP2 in triple zeta, with its normal cut-offs, but for a tight one on pairs and looser ones on triples. The bases are jun-cc-pV(n+d)Z for H, B to F and Al to Cl, cc-pwCVnZ for the d block, and aug-cc-pwCVnZ less its highest diffuse shell for the heavier p block, with core potentials from Cu on. The d block's outer cores and the heavier p block's d shells are correlated, and other cores are frozen. On 14 small reactions of ours, the local approximation was 0.014 eV (0.6% of their mean size) from canonical CCSD(T) on average, and at most 0.04 eV (3%), and bound every complex a little too weakly.", "charges_and_bond_orders": "Charges, Wiberg's bond orders (both in intrinsic atomic orbitals) and frontier levels are ωB97M-V's in SMD. Atoms are numbered by their lines in that point's own structure, and angles are in degrees.", "free_energies": "A free energy adds to each method's energy the zero-point and thermal terms of a rigid rotor and harmonic oscillator, with Grimme's free-rotor entropy for soft modes, at 1 mol/L. Each state is the lowest arrangement that was found for it, with no symmetry number or entropy of conformers, so values are for one bond. Changes of conformer and of hydrogen bonds, the moves of protons away from an intermediate's centre or within the reactants' and products' complexes, and a metal's uptake of water are all taken to be fast.", "barriers_and_rates": "The barrier is the largest rise in free energy along the path, from the separate reactants, their complex, or any intermediate that is reached before that rise's top. B3LYP-D4, with estimated thermal terms, judges which minima off the path are so reached. But where such a minimum seemed deep enough to raise the barrier, and its way in lay within about 30 kJ/mol of that top, ωB97M-V at 25 °C settles it for all methods. Every method's barrier is along the path that is lowest by ωB97M-V, which needn't be its own lowest. Rates are Eyring's, with no tunnelling or recrossing. The continuum is that of pure water at 25 °C at every temperature, which is a rough stand-in for a hot or concentrated bath, and its own entropy is counted in the energy. Bringing molecules together costs a gas's entropy here, so a barrier from the separate reactants probably grows too fast with temperature, by roughly 15 kJ/mol in 100 K, and these rates give no reliable activation energy."}, "known_errors": "These calculations missed their check against measurements, in every method. On 31 measured rates of molecules in water, ωB97M-V's barriers are 13 kJ/mol (17%) off on average, which is over a hundredfold in rate. It orders 49 of 53 clearly different pairs of molecules' rates rightly, but its differences are about as far off as the measured ones are large. Against 19 etch rates of Si, Ge and their compounds, each taken as one site's barrier, it's 27 kJ/mol (30%) off, and orders only 16 of 21 clear pairs rightly, so it doesn't predict selectivities. Its 22 activation energies are 30 kJ/mol (51%) too low on average. No molecule tested an oxidation, fluoride's attack on Si, or any bond of Si or Ge but Si–O, and nothing tested HfO₂, ZrO₂, a low-k film or any III–V compound but AlN. For Si–O bonds, ωB97M-V's barriers are 13 kJ/mol (19%) too high on average for four methylsiloxanes with H₃O⁺ and OH⁻, but 30 (30%) too low against six etch rates of silica. Water's own path also runs in such a bath, so a barrier above water's doesn't mean that this etchant slows the step. In our own tests, three new searches in place of the one, with an earlier and less thorough way of following them up, moved 102 barriers by 4 kJ/mol (6%) on average, 13 of them by over 10, and by at most 26. Converging and vibrating the structures again in a triple-zeta basis on every atom moved 21 smaller cases' barriers by 1.2 kJ/mol (1.4%) on average, and by at most 4. The forces leave out the grid's response. Adding it, on a finer grid, moved 34 structures' free energies by 0.3 kJ/mol on average (0.4% of a typical barrier), and by at most 3.", "separate_reactants": {"about": "The zero of every level is the cluster alone at 1 mol/L, and the etchant together with its waters at 1 mol/L, each in the continuum.", "cluster": {"centre": "Si2", "centre's_charge": 1.85, "centre's_neighbours": [{"atoms": "Si2–O5", "group": "O(Si), which leaves", "length_ang": 1.643, "bond_order": 0.69, "charge": -1.02, "hydrogen_bonds_accepted": 0}, {"atoms": "Si2–N1", "group": "NH₂", "length_ang": 1.702, "bond_order": 0.82, "charge": -1.06, "hydrogen_bonds_accepted": 0, "angle_from_the_leaving_atom": 107}, {"atoms": "Si2–N3", "group": "NH₂", "length_ang": 1.7, "bond_order": 0.83, "charge": -1.06, "hydrogen_bonds_accepted": 0, "angle_from_the_leaving_atom": 117}, {"atoms": "Si2–O4", "group": "OH", "length_ang": 1.658, "bond_order": 0.72, "charge": -0.92, "hydrogen_bonds_accepted": 0, "angle_from_the_leaving_atom": 101}], "highest_filled_eV": -9.888, "lowest_empty_eV": 0.752}, "etchant_with_its_waters": {"molecules": "NH₃ + 4 H₂O", "highest_filled_eV": -10.638, "imaginary_modes_counted_as_real_per_cm": ["34i"]}}, "mechanism": "associative: the centre takes a new group, and the bond breaks afterwards", "lowest_path_found": [{"point": "the reactants' complex", "molecules": "Si₂H₇N₂O₂⁻ + NH₄⁺ + 4 H₂O", "free_energy_at_25_C_kJ_per_mol": {"ωB97M-V": 27.2, "PBE0-D3(BJ)": 14.8, "r²SCAN-D4": 11.6, "LC-ωPBE-D3(BJ)": 22.5, "ωB97M-V in C-PCM": 35.6}, "energy_without_thermal_terms_by_ωB97M-V_kJ_per_mol": -41.7, "centre": "Si2", "centre's_charge": 1.81, "centre's_neighbours": [{"atoms": "Si2–O5", "group": "O(Si), which leaves", "length_ang": 1.663, "bond_order": 0.68, "charge": -1.02, "hydrogen_bonds_accepted": 0}, {"atoms": "Si2–N1", "group": "NH₂", "length_ang": 1.746, "bond_order": 0.73, "charge": -1.02, "hydrogen_bonds_accepted": 1, "angle_from_the_leaving_atom": 108}, {"atoms": "Si2–N3", "group": "NH₂", "length_ang": 1.74, "bond_order": 0.73, "charge": -1.03, "hydrogen_bonds_accepted": 1, "angle_from_the_leaving_atom": 110}, {"atoms": "Si2–O4", "group": "O", "length_ang": 1.595, "bond_order": 0.93, "charge": -1.04, "hydrogen_bonds_accepted": 3, "angle_from_the_leaving_atom": 111}], "imaginary_modes_counted_as_real_per_cm": ["8i"]}, {"point": "saddle 1", "what": "Between the two ends of its descents, Si2–O7 forms and H13 moves from O7 to N8.", "unstable_mode_per_cm": "142i", "that_mode_mostly_changes": ["Si2–O7"], "free_energy_at_25_C_kJ_per_mol": {"ωB97M-V": 50.1, "PBE0-D3(BJ)": 50.1, "r²SCAN-D4": 41.6, "LC-ωPBE-D3(BJ)": 48.8, "ωB97M-V in C-PCM": 60.2}, "energy_without_thermal_terms_by_ωB97M-V_kJ_per_mol": -10.9, "centre": "Si2", "centre's_charge": 1.79, "centre's_neighbours": [{"atoms": "Si2–O5", "group": "O(Si), which leaves", "length_ang": 1.649, "bond_order": 0.68, "charge": -1.02, "hydrogen_bonds_accepted": 0}, {"atoms": "Si2–N1", "group": "NH₃", "length_ang": 1.916, "bond_order": 0.47, "charge": -0.77, "hydrogen_bonds_accepted": 0, "angle_from_the_leaving_atom": 94}, {"atoms": "Si2–N3", "group": "NH₂", "length_ang": 1.706, "bond_order": 0.83, "charge": -1.05, "hydrogen_bonds_accepted": 0, "angle_from_the_leaving_atom": 116}, {"atoms": "Si2–O4", "group": "O", "length_ang": 1.588, "bond_order": 0.94, "charge": -1.03, "hydrogen_bonds_accepted": 3, "angle_from_the_leaving_atom": 115}, {"atoms": "Si2–O7", "group": "OH₂", "length_ang": 2.361, "bond_order": 0.19, "charge": -0.76, "hydrogen_bonds_accepted": 0, "angle_from_the_leaving_atom": 82}], "other_changing_bonds": [{"atoms": "O7–H13", "length_ang": 1.021, "bond_order": 0.68}]}, {"point": "intermediate 1", "what": "an adduct", "molecules": "Si₂H₉N₂O₃⁻ + NH₄⁺ + 3 H₂O", "free_energy_at_25_C_kJ_per_mol": {"ωB97M-V": 16.2, "PBE0-D3(BJ)": 8.8, "r²SCAN-D4": -1.3, "LC-ωPBE-D3(BJ)": 8.9, "ωB97M-V in C-PCM": 31.2}, "energy_without_thermal_terms_by_ωB97M-V_kJ_per_mol": -56.2, "centre": "Si2", "centre's_charge": 1.78, "centre's_neighbours": [{"atoms": "Si2–O5", "group": "O(Si), which leaves", "length_ang": 1.757, "bond_order": 0.56, "charge": -1.04, "hydrogen_bonds_accepted": 0}, {"atoms": "Si2–N1", "group": "NH₂", "length_ang": 1.755, "bond_order": 0.73, "charge": -1.01, "hydrogen_bonds_accepted": 1, "angle_from_the_leaving_atom": 93}, {"atoms": "Si2–N3", "group": "NH₃", "length_ang": 2.084, "bond_order": 0.35, "charge": -0.77, "hydrogen_bonds_accepted": 0, "angle_from_the_leaving_atom": 173}, {"atoms": "Si2–O4", "group": "O", "length_ang": 1.633, "bond_order": 0.8, "charge": -1.01, "hydrogen_bonds_accepted": 3, "angle_from_the_leaving_atom": 98}, {"atoms": "Si2–O7", "group": "OH", "length_ang": 1.694, "bond_order": 0.68, "charge": -0.93, "hydrogen_bonds_accepted": 0, "angle_from_the_leaving_atom": 92}]}, {"point": "saddle 2", "what": "Between the two ends of its descents, H12 moves from N8 to N1.", "unstable_mode_per_cm": "1107i", "that_mode_mostly_changes": ["N1–H12", "N8–H12"], "free_energy_at_25_C_kJ_per_mol": {"ωB97M-V": 31.5, "PBE0-D3(BJ)": 20.3, "r²SCAN-D4": 8.3, "LC-ωPBE-D3(BJ)": 23.2, "ωB97M-V in C-PCM": 44.1}, "energy_without_thermal_terms_by_ωB97M-V_kJ_per_mol": -32.4, "centre": "Si2", "centre's_charge": 1.8, "centre's_neighbours": [{"atoms": "Si2–O5", "group": "O(Si), which leaves", "length_ang": 1.739, "bond_order": 0.57, "charge": -1.03, "hydrogen_bonds_accepted": 0}, {"atoms": "Si2–N1", "group": "NH₃", "length_ang": 1.814, "bond_order": 0.59, "charge": -0.9, "hydrogen_bonds_accepted": 0, "angle_from_the_leaving_atom": 90}, {"atoms": "Si2–N3", "group": "NH₃", "length_ang": 2.098, "bond_order": 0.34, "charge": -0.77, "hydrogen_bonds_accepted": 0, "angle_from_the_leaving_atom": 170}, {"atoms": "Si2–O4", "group": "OH", "length_ang": 1.686, "bond_order": 0.7, "charge": -0.92, "hydrogen_bonds_accepted": 0, "angle_from_the_leaving_atom": 93}, {"atoms": "Si2–O7", "group": "O", "length_ang": 1.611, "bond_order": 0.88, "charge": -1.04, "hydrogen_bonds_accepted": 3, "angle_from_the_leaving_atom": 101}], "other_changing_bonds": [{"atoms": "N1–H12", "length_ang": 1.299, "bond_order": 0.43}, {"atoms": "N8–H12", "length_ang": 1.31, "bond_order": 0.43}], "other_imaginary_modes_counted_as_real_per_cm": ["5i"]}, {"point": "intermediate 2", "what": "an adduct", "molecules": "Si₂H₁₀N₂O₃ + NH₃ + 3 H₂O", "free_energy_at_25_C_kJ_per_mol": {"ωB97M-V": -12.2, "PBE0-D3(BJ)": -16.4, "r²SCAN-D4": -25.7, "LC-ωPBE-D3(BJ)": -19.1, "ωB97M-V in C-PCM": 2.0}, "energy_without_thermal_terms_by_ωB97M-V_kJ_per_mol": -80.9, "centre": "Si2", "centre's_charge": 1.81, "centre's_neighbours": [{"atoms": "Si2–O5", "group": "O(Si), which leaves", "length_ang": 1.67, "bond_order": 0.64, "charge": -1.03, "hydrogen_bonds_accepted": 0}, {"atoms": "Si2–N1", "group": "NH₃", "length_ang": 1.986, "bond_order": 0.41, "charge": -0.76, "hydrogen_bonds_accepted": 0, "angle_from_the_leaving_atom": 89}, {"atoms": "Si2–N3", "group": "NH₃", "length_ang": 2.019, "bond_order": 0.4, "charge": -0.75, "hydrogen_bonds_accepted": 0, "angle_from_the_leaving_atom": 88}, {"atoms": "Si2–O4", "group": "OH", "length_ang": 1.65, "bond_order": 0.76, "charge": -0.95, "hydrogen_bonds_accepted": 0, "angle_from_the_leaving_atom": 115}, {"atoms": "Si2–O7", "group": "O", "length_ang": 1.605, "bond_order": 0.88, "charge": -1.04, "hydrogen_bonds_accepted": 3, "angle_from_the_leaving_atom": 120}], "imaginary_modes_counted_as_real_per_cm": ["75i"]}, {"point": "saddle 3", "what": "Between the two ends of its descents, H14 moves from N3 to O9 and H26 moves from O9 to O7.", "unstable_mode_per_cm": "1066i", "that_mode_mostly_changes": ["O9–H14", "N3–H14"], "free_energy_at_25_C_kJ_per_mol": {"ωB97M-V": 33.0, "PBE0-D3(BJ)": 22.8, "r²SCAN-D4": 14.6, "LC-ωPBE-D3(BJ)": 24.2, "ωB97M-V in C-PCM": 45.0}, "energy_without_thermal_terms_by_ωB97M-V_kJ_per_mol": -27.8, "centre": "Si2", "centre's_charge": 1.82, "centre's_neighbours": [{"atoms": "Si2–O5", "group": "O(Si), which leaves", "length_ang": 1.665, "bond_order": 0.66, "charge": -1.02, "hydrogen_bonds_accepted": 0}, {"atoms": "Si2–N1", "group": "NH₃", "length_ang": 1.999, "bond_order": 0.41, "charge": -0.75, "hydrogen_bonds_accepted": 0, "angle_from_the_leaving_atom": 88}, {"atoms": "Si2–N3", "group": "NH₃", "length_ang": 1.878, "bond_order": 0.56, "charge": -0.88, "hydrogen_bonds_accepted": 0, "angle_from_the_leaving_atom": 93}, {"atoms": "Si2–O4", "group": "OH", "length_ang": 1.649, "bond_order": 0.78, "charge": -0.94, "hydrogen_bonds_accepted": 0, "angle_from_the_leaving_atom": 119}, {"atoms": "Si2–O7", "group": "OH", "length_ang": 1.684, "bond_order": 0.67, "charge": -0.88, "hydrogen_bonds_accepted": 2, "angle_from_the_leaving_atom": 117}], "other_changing_bonds": [{"atoms": "N3–H14", "length_ang": 1.274, "bond_order": 0.46}, {"atoms": "O9–H14", "length_ang": 1.24, "bond_order": 0.41}, {"atoms": "O9–H26", "length_ang": 1.679, "bond_order": 0.14}]}, {"point": "intermediate 3", "what": "an adduct", "molecules": "Si₂H₁₀N₂O₃ + NH₃ + 3 H₂O", "free_energy_at_25_C_kJ_per_mol": {"ωB97M-V": -6.3, "PBE0-D3(BJ)": -7.8, "r²SCAN-D4": -13.9, "LC-ωPBE-D3(BJ)": -9.9, "ωB97M-V in C-PCM": 4.7}, "energy_without_thermal_terms_by_ωB97M-V_kJ_per_mol": -79.8, "centre": "Si2", "centre's_charge": 1.8, "centre's_neighbours": [{"atoms": "Si2–O5", "group": "O(Si), which leaves", "length_ang": 1.729, "bond_order": 0.59, "charge": -1.03, "hydrogen_bonds_accepted": 0}, {"atoms": "Si2–N1", "group": "NH₂", "length_ang": 1.746, "bond_order": 0.75, "charge": -1.01, "hydrogen_bonds_accepted": 1, "angle_from_the_leaving_atom": 95}, {"atoms": "Si2–N3", "group": "NH₃", "length_ang": 2.031, "bond_order": 0.39, "charge": -0.76, "hydrogen_bonds_accepted": 0, "angle_from_the_leaving_atom": 178}, {"atoms": "Si2–O4", "group": "OH", "length_ang": 1.679, "bond_order": 0.68, "charge": -0.88, "hydrogen_bonds_accepted": 2, "angle_from_the_leaving_atom": 96}, {"atoms": "Si2–O7", "group": "OH", "length_ang": 1.682, "bond_order": 0.69, "charge": -0.92, "hydrogen_bonds_accepted": 0, "angle_from_the_leaving_atom": 94}]}, {"point": "saddle 4", "what": "Between the two ends of its descents, H12 moves from O9 to N1 and H29 moves from O11 to O9.", "unstable_mode_per_cm": "1006i", "that_mode_mostly_changes": ["O9–H12", "N1–H12"], "free_energy_at_25_C_kJ_per_mol": {"ωB97M-V": 31.6, "PBE0-D3(BJ)": 23.3, "r²SCAN-D4": 12.4, "LC-ωPBE-D3(BJ)": 26.5, "ωB97M-V in C-PCM": 39.6}, "energy_without_thermal_terms_by_ωB97M-V_kJ_per_mol": -40.2, "centre": "Si2", "centre's_charge": 1.83, "centre's_neighbours": [{"atoms": "Si2–O5", "group": "O(Si), which leaves", "length_ang": 1.659, "bond_order": 0.67, "charge": -1.02, "hydrogen_bonds_accepted": 0}, {"atoms": "Si2–N1", "group": "NH₃", "length_ang": 1.867, "bond_order": 0.56, "charge": -0.88, "hydrogen_bonds_accepted": 0, "angle_from_the_leaving_atom": 94}, {"atoms": "Si2–N3", "group": "NH₃", "length_ang": 1.985, "bond_order": 0.41, "charge": -0.76, "hydrogen_bonds_accepted": 0, "angle_from_the_leaving_atom": 87}, {"atoms": "Si2–O4", "group": "OH", "length_ang": 1.681, "bond_order": 0.7, "charge": -0.91, "hydrogen_bonds_accepted": 0, "angle_from_the_leaving_atom": 117}, {"atoms": "Si2–O7", "group": "OH", "length_ang": 1.659, "bond_order": 0.74, "charge": -0.94, "hydrogen_bonds_accepted": 0, "angle_from_the_leaving_atom": 120}], "other_changing_bonds": [{"atoms": "N1–H12", "length_ang": 1.263, "bond_order": 0.47}, {"atoms": "O9–H12", "length_ang": 1.256, "bond_order": 0.4}]}, {"point": "intermediate 4", "what": "an adduct", "molecules": "Si₂H₁₁N₂O₃⁺ + NH₃ + OH⁻ + 2 H₂O", "free_energy_at_25_C_kJ_per_mol": {"ωB97M-V": 17.5, "PBE0-D3(BJ)": 10.2, "r²SCAN-D4": 0.2, "LC-ωPBE-D3(BJ)": 11.8, "ωB97M-V in C-PCM": 24.6}, "energy_without_thermal_terms_by_ωB97M-V_kJ_per_mol": -61.7, "centre": "Si2", "centre's_charge": 1.84, "centre's_neighbours": [{"atoms": "Si2–O5", "group": "O(Si), which leaves", "length_ang": 1.655, "bond_order": 0.66, "charge": -1.02, "hydrogen_bonds_accepted": 0}, {"atoms": "Si2–N1", "group": "NH₃", "length_ang": 1.953, "bond_order": 0.46, "charge": -0.77, "hydrogen_bonds_accepted": 0, "angle_from_the_leaving_atom": 91}, {"atoms": "Si2–N3", "group": "NH₃", "length_ang": 1.958, "bond_order": 0.43, "charge": -0.76, "hydrogen_bonds_accepted": 0, "angle_from_the_leaving_atom": 89}, {"atoms": "Si2–O4", "group": "OH", "length_ang": 1.669, "bond_order": 0.71, "charge": -0.91, "hydrogen_bonds_accepted": 0, "angle_from_the_leaving_atom": 116}, {"atoms": "Si2–O7", "group": "OH", "length_ang": 1.629, "bond_order": 0.81, "charge": -0.97, "hydrogen_bonds_accepted": 0, "angle_from_the_leaving_atom": 120}]}, {"point": "saddle 5", "what": "Between the two ends of its descents, Si2–O7 forms.", "unstable_mode_per_cm": "146i", "that_mode_mostly_changes": ["Si2–O7"], "free_energy_at_25_C_kJ_per_mol": {"ωB97M-V": 60.8, "PBE0-D3(BJ)": 59.2, "r²SCAN-D4": 45.7, "LC-ωPBE-D3(BJ)": 58.2, "ωB97M-V in C-PCM": 72.7}, "energy_without_thermal_terms_by_ωB97M-V_kJ_per_mol": -22.5, "centre": "Si2", "centre's_charge": 1.83, "centre's_neighbours": [{"atoms": "Si2–O5", "group": "O(Si), which leaves", "length_ang": 1.677, "bond_order": 0.65, "charge": -1.02, "hydrogen_bonds_accepted": 0}, {"atoms": "Si2–N1", "group": "NH₃", "length_ang": 1.938, "bond_order": 0.46, "charge": -0.76, "hydrogen_bonds_accepted": 0, "angle_from_the_leaving_atom": 88}, {"atoms": "Si2–N3", "group": "NH₃", "length_ang": 1.952, "bond_order": 0.46, "charge": -0.76, "hydrogen_bonds_accepted": 0, "angle_from_the_leaving_atom": 88}, {"atoms": "Si2–O4", "group": "OH", "length_ang": 1.662, "bond_order": 0.74, "charge": -0.94, "hydrogen_bonds_accepted": 0, "angle_from_the_leaving_atom": 153}, {"atoms": "Si2–O7", "group": "OH", "length_ang": 2.744, "bond_order": 0.11, "charge": -0.95, "hydrogen_bonds_accepted": 2, "angle_from_the_leaving_atom": 77}, {"atoms": "Si2–O11", "group": "OH", "length_ang": 1.682, "bond_order": 0.67, "charge": -0.94, "hydrogen_bonds_accepted": 0, "angle_from_the_leaving_atom": 103}]}, {"point": "intermediate 5", "what": "an adduct", "molecules": "Si₂H₁₂N₂O₄ + NH₃ + 2 H₂O", "free_energy_at_25_C_kJ_per_mol": {"ωB97M-V": -15.2, "PBE0-D3(BJ)": -9.9, "r²SCAN-D4": -21.6, "LC-ωPBE-D3(BJ)": -17.5, "ωB97M-V in C-PCM": -5.8}, "energy_without_thermal_terms_by_ωB97M-V_kJ_per_mol": -98.0, "centre": "Si2", "centre's_charge": 1.78, "centre's_neighbours": [{"atoms": "Si2–O5", "group": "O(Si), which leaves", "length_ang": 1.748, "bond_order": 0.56, "charge": -1.03, "hydrogen_bonds_accepted": 0}, {"atoms": "Si2–N1", "group": "NH₃", "length_ang": 1.993, "bond_order": 0.42, "charge": -0.75, "hydrogen_bonds_accepted": 0, "angle_from_the_leaving_atom": 172}, {"atoms": "Si2–N3", "group": "NH₃", "length_ang": 2.024, "bond_order": 0.4, "charge": -0.76, "hydrogen_bonds_accepted": 0, "angle_from_the_leaving_atom": 87}, {"atoms": "Si2–O4", "group": "OH", "length_ang": 1.759, "bond_order": 0.56, "charge": -0.89, "hydrogen_bonds_accepted": 1, "angle_from_the_leaving_atom": 97}, {"atoms": "Si2–O7", "group": "OH", "length_ang": 1.733, "bond_order": 0.6, "charge": -0.92, "hydrogen_bonds_accepted": 1, "angle_from_the_leaving_atom": 95}, {"atoms": "Si2–O11", "group": "OH", "length_ang": 1.76, "bond_order": 0.58, "charge": -0.96, "hydrogen_bonds_accepted": 0, "angle_from_the_leaving_atom": 93}]}, {"point": "saddle 6", "what": "Between the two ends of its descents, Si2–O5 breaks.", "unstable_mode_per_cm": "105i", "that_mode_mostly_changes": ["Si2–O5"], "free_energy_at_25_C_kJ_per_mol": {"ωB97M-V": 52.3, "PBE0-D3(BJ)": 49.7, "r²SCAN-D4": 38.7, "LC-ωPBE-D3(BJ)": 49.1, "ωB97M-V in C-PCM": 62.0}, "energy_without_thermal_terms_by_ωB97M-V_kJ_per_mol": -22.8, "centre": "Si2", "centre's_charge": 1.83, "centre's_neighbours": [{"atoms": "Si2–O5", "group": "O(Si), which leaves", "length_ang": 2.73, "bond_order": 0.08, "charge": -1.08, "hydrogen_bonds_accepted": 2}, {"atoms": "Si2–N1", "group": "NH₃", "length_ang": 1.985, "bond_order": 0.44, "charge": -0.77, "hydrogen_bonds_accepted": 0, "angle_from_the_leaving_atom": 81}, {"atoms": "Si2–N3", "group": "NH₃", "length_ang": 1.908, "bond_order": 0.48, "charge": -0.77, "hydrogen_bonds_accepted": 0, "angle_from_the_leaving_atom": 71}, {"atoms": "Si2–O4", "group": "OH", "length_ang": 1.687, "bond_order": 0.68, "charge": -0.94, "hydrogen_bonds_accepted": 0, "angle_from_the_leaving_atom": 70}, {"atoms": "Si2–O7", "group": "OH", "length_ang": 1.712, "bond_order": 0.65, "charge": -0.93, "hydrogen_bonds_accepted": 0, "angle_from_the_leaving_atom": 87}, {"atoms": "Si2–O11", "group": "OH", "length_ang": 1.653, "bond_order": 0.73, "charge": -0.92, "hydrogen_bonds_accepted": 1, "angle_from_the_leaving_atom": 170}], "other_imaginary_modes_counted_as_real_per_cm": ["40i"]}, {"point": "the products' complex", "molecules": "SiH₆N₂O₂ + SiH₃O⁻ + NH₄⁺ + 3 H₂O", "free_energy_at_25_C_kJ_per_mol": {"ωB97M-V": 38.8, "PBE0-D3(BJ)": 22.3, "r²SCAN-D4": 14.8, "LC-ωPBE-D3(BJ)": 33.4, "ωB97M-V in C-PCM": 47.8}, "energy_without_thermal_terms_by_ωB97M-V_kJ_per_mol": -37.8, "centre": "Si2", "centre's_charge": 1.82, "centre's_neighbours": [{"atoms": "Si2–O5", "group": "O(Si), which leaves", "length_ang": 3.682, "bond_order": 0, "charge": -1.03, "hydrogen_bonds_accepted": 3}, {"atoms": "Si2–N1", "group": "NH₂", "length_ang": 1.699, "bond_order": 0.82, "charge": -1.06, "hydrogen_bonds_accepted": 0}, {"atoms": "Si2–N3", "group": "NH₃", "length_ang": 1.877, "bond_order": 0.48, "charge": -0.8, "hydrogen_bonds_accepted": 0}, {"atoms": "Si2–O4", "group": "O", "length_ang": 1.578, "bond_order": 1.0, "charge": -1.09, "hydrogen_bonds_accepted": 2}, {"atoms": "Si2–O7", "group": "OH", "length_ang": 1.629, "bond_order": 0.78, "charge": -0.96, "hydrogen_bonds_accepted": 0}]}], "another_path": {"mechanism": "associative: the centre takes a new group, and the bond breaks afterwards", "points": ["the reactants' complex", "saddle 1", "intermediate 1", "saddle 2", "intermediate 2", "saddle 3", "intermediate 3", {"point": "saddle 7", "what": "Between the two ends of its descents, Si2–O5 breaks.", "unstable_mode_per_cm": "99i", "that_mode_mostly_changes": ["Si2–O5"], "free_energy_at_25_C_kJ_per_mol": {"ωB97M-V": 66.2, "PBE0-D3(BJ)": 61.7, "r²SCAN-D4": 50.3, "LC-ωPBE-D3(BJ)": 66.0, "ωB97M-V in C-PCM": 74.0}, "energy_without_thermal_terms_by_ωB97M-V_kJ_per_mol": -3.7, "centre": "Si2", "centre's_charge": 1.84, "centre's_neighbours": [{"atoms": "Si2–O5", "group": "O(Si), which leaves", "length_ang": 2.648, "bond_order": 0.11, "charge": -1.05, "hydrogen_bonds_accepted": 2}, {"atoms": "Si2–N1", "group": "NH₂", "length_ang": 1.689, "bond_order": 0.86, "charge": -1.04, "hydrogen_bonds_accepted": 0, "angle_from_the_leaving_atom": 82}, {"atoms": "Si2–N3", "group": "NH₃", "length_ang": 1.871, "bond_order": 0.51, "charge": -0.78, "hydrogen_bonds_accepted": 0, "angle_from_the_leaving_atom": 166}, {"atoms": "Si2–O4", "group": "OH", "length_ang": 1.614, "bond_order": 0.82, "charge": -0.95, "hydrogen_bonds_accepted": 1, "angle_from_the_leaving_atom": 88}, {"atoms": "Si2–O7", "group": "OH", "length_ang": 1.643, "bond_order": 0.76, "charge": -0.92, "hydrogen_bonds_accepted": 0, "angle_from_the_leaving_atom": 72}]}, "the products' complex"]}, "a_third_path": {"mechanism": "associative: the centre takes a new group, and the bond breaks afterwards", "points": ["the reactants' complex", "saddle 1", "intermediate 1", {"point": "saddle 8", "what": "Between the two ends of its descents, Si2–O5 breaks.", "unstable_mode_per_cm": "125i", "that_mode_mostly_changes": ["Si2–O5"], "free_energy_at_25_C_kJ_per_mol": {"ωB97M-V": 68.1, "PBE0-D3(BJ)": 62.2, "r²SCAN-D4": 50.8, "LC-ωPBE-D3(BJ)": 64.7, "ωB97M-V in C-PCM": 81.4}, "energy_without_thermal_terms_by_ωB97M-V_kJ_per_mol": -5.0, "centre": "Si2", "centre's_charge": 1.79, "centre's_neighbours": [{"atoms": "Si2–O5", "group": "O(Si), which leaves", "length_ang": 2.438, "bond_order": 0.18, "charge": -1.04, "hydrogen_bonds_accepted": 2}, {"atoms": "Si2–N1", "group": "NH₂", "length_ang": 1.714, "bond_order": 0.81, "charge": -1.04, "hydrogen_bonds_accepted": 0, "angle_from_the_leaving_atom": 83}, {"atoms": "Si2–N3", "group": "NH₃", "length_ang": 1.913, "bond_order": 0.47, "charge": -0.77, "hydrogen_bonds_accepted": 0, "angle_from_the_leaving_atom": 167}, {"atoms": "Si2–O4", "group": "O", "length_ang": 1.592, "bond_order": 0.93, "charge": -1.04, "hydrogen_bonds_accepted": 3, "angle_from_the_leaving_atom": 91}, {"atoms": "Si2–O7", "group": "OH", "length_ang": 1.663, "bond_order": 0.72, "charge": -0.92, "hydrogen_bonds_accepted": 0, "angle_from_the_leaving_atom": 79}]}, "the products' complex"]}, "net_reaction": {"about": "That bond's reaction with the neutral reagent, between separate molecules in the continuum with no explicit water, each at 1 mol/L but for water, which is pure. Against eight measured equilibria, ωB97M-V's net reactions are 28 kJ/mol (109%) too favourable for the four in which HF replaces a borate's OH, and 6 (47%) off on average for the rest.", "smiles": "N[Si](N)(O)O[SiH3] + O >> N[Si](N)(O)O + O[SiH3]", "free_energy_at_25_C_kJ_per_mol": {"ωB97M-V": 6.2, "PBE0-D3(BJ)": 7.1, "r²SCAN-D4": 6.1, "LC-ωPBE-D3(BJ)": 8.2, "CCSD(T)": 8.4, "ωB97M-V in C-PCM": 6.8}, "energy_without_thermal_terms_by_ωB97M-V_kJ_per_mol": 20.0}, "other_saddles_or_held_points": {"about": "These are the structures' own B3LYP-D4 energies, with no thermal terms, above the reactants' complex. None is on the paths above.", "list": [{"between": ["an adduct", "an adduct"], "is_a_saddle": true, "energy_kJ_per_mol": 41.7, "changing_bonds_ang": ["Si–O 1.99", "N–H 1.43", "O–H 1.11"]}, {"between": ["intermediate 3", "an adduct"], "is_a_saddle": true, "energy_kJ_per_mol": 41.7, "changing_bonds_ang": ["N–H 1.24", "O–H 1.29"]}, {"between": ["the reactants' complex", "an adduct"], "is_a_saddle": true, "energy_kJ_per_mol": 42.8, "changing_bonds_ang": ["Si–O 2.25"]}, {"between": ["the products' complex", "an adduct"], "is_a_saddle": true, "energy_kJ_per_mol": 54.6, "changing_bonds_ang": ["Si–O 2.39"]}]}, "starts_in_the_search": 9865, "series": ["Si–OSiH₃, with OH or NH₂ on the centre, in which what changes is the number of NH₂ groups on the centre", "Si(NH₂)₂(OH)–OSiH₃ with each etchant"], "structures_ang": {"the separate cluster": ["N 0.724 0.107 1.628", "Si -0.572 0.125 0.525", "N -0.948 1.754 0.217", "O -1.983 -0.631 0.955", "O -0.111 -0.798 -0.753", "Si 1.092 -1.103 -1.828", "H 1.263 -0.742 1.788", "H 0.705 0.691 2.461", "H -1.824 2.013 -0.232", "H -0.217 2.435 0.027", "H -2.483 -0.242 1.688", "H 0.589 -2.088 -2.815", "H 2.276 -1.665 -1.131", "H 1.488 0.143 -2.530"], "the reactants' complex": ["N -1.755 -0.402 -0.807", "Si -0.801 0.165 0.540", "N -0.846 1.899 0.407", "O 0.696 -0.385 0.489", "O -1.557 -0.330 1.936", "Si -1.513 -0.268 3.573", "O -0.306 0.001 -3.138", "N 1.536 -1.647 -1.686", "O 0.461 2.503 -2.044", "O 1.740 -1.729 2.516", "O 2.559 1.408 -0.392", "H -2.657 0.066 -0.921", "H -1.941 -1.408 -0.799", "H -1.772 2.329 0.451", "H -0.241 2.399 1.060", "H 1.336 -2.652 -1.686", "H -0.456 0.664 4.044", "H -2.827 0.203 4.076", "H -1.249 -1.620 4.124", "H -0.914 -0.142 -2.350", "H -0.848 -0.151 -3.926", "H 1.006 -1.185 -2.450", "H 1.216 -1.191 -0.760", "H 2.541 -1.506 -1.825", "H -0.057 2.355 -1.208", "H 0.237 1.716 -2.585", "H 1.319 -1.227 1.758", "H 1.168 -2.498 2.650", "H 1.922 0.757 0.000", "H 2.001 1.876 -1.047"], "saddle 1": ["N -0.954 -1.464 2.067", "Si -0.531 -0.854 0.301", "N -0.836 -2.359 -0.441", "O 0.906 -0.243 0.589", "O -1.763 0.241 0.261", "Si -3.083 0.685 -0.606", "O -0.296 -0.190 -1.953", "N 0.313 2.427 -1.811", "O 2.473 -1.150 2.530", "O 2.840 -0.162 -1.219", "O 1.046 2.316 1.280", "H -1.900 -1.853 2.150", "H -0.059 0.803 -1.934", "H 2.763 -2.030 2.251", "H -0.816 -3.223 0.094", "H 2.101 -0.206 -0.543", "H -4.143 1.092 0.348", "H -3.581 -0.441 -1.434", "H -2.765 1.835 -1.486", "H -0.897 -0.687 2.734", "H -0.466 3.048 -2.038", "H 0.569 2.601 -0.833", "H 0.488 -0.616 -2.331", "H 1.105 2.723 -2.386", "H -0.303 -2.180 2.406", "H 1.877 -0.833 1.790", "H -0.668 -2.522 -1.428", "H 3.591 -0.598 -0.792", "H 1.989 2.496 1.405", "H 1.001 1.346 1.031"], "intermediate 1": ["N -0.592 -2.114 -0.975", "Si 0.126 -0.522 -1.145", "N -1.681 0.028 -2.026", "O -0.140 0.617 -0.005", "O 1.697 -1.072 -0.580", "Si 2.387 -1.329 0.866", "O 0.759 -0.005 -2.629", "N 1.652 2.401 0.345", "O -1.817 -2.301 1.593", "O -2.076 2.416 0.154", "O -0.700 0.119 2.519", "H -1.379 -2.381 -1.562", "H -1.491 -1.488 2.037", "H -2.472 -0.102 -1.390", "H -1.663 1.021 -2.268", "H 0.870 1.588 0.186", "H 2.652 -0.064 1.606", "H 1.553 -2.193 1.747", "H 3.693 -2.011 0.664", "H 0.066 -2.890 -0.927", "H 1.716 -0.142 -2.666", "H 1.312 3.299 -0.010", "H 1.864 2.503 1.342", "H 2.520 2.165 -0.146", "H -2.349 2.386 1.082", "H -1.398 -2.248 0.694", "H -1.896 -0.481 -2.887", "H -1.365 1.713 0.075", "H -0.471 0.309 1.557", "H -1.377 0.774 2.747"], "saddle 2": ["N -1.572 1.186 -0.421", "Si 0.111 1.177 0.256", "N -0.808 1.036 2.137", "O 0.736 2.581 0.948", "O 0.739 1.562 -1.319", "Si 1.745 1.008 -2.463", "O 0.748 -0.282 0.502", "N -1.872 -1.099 -1.643", "O 2.351 -0.625 2.569", "O -0.884 -2.102 1.588", "O 0.944 -2.198 -1.273", "H -1.750 0.050 -1.026", "H 1.734 -0.489 1.786", "H -1.391 0.199 2.223", "H -0.078 0.950 2.849", "H 1.272 3.077 0.312", "H 2.227 2.156 -3.279", "H 2.937 0.321 -1.897", "H 1.064 0.060 -3.386", "H -2.349 1.309 0.232", "H -2.163 -0.973 -2.616", "H -0.499 -2.332 2.446", "H -0.966 -1.591 -1.635", "H -2.564 -1.696 -1.184", "H -1.683 1.886 -1.159", "H 1.832 -1.142 3.202", "H -1.380 1.844 2.396", "H -0.256 -1.426 1.199", "H 0.855 -3.003 -0.742", "H 0.919 -1.446 -0.601"], "intermediate 2": ["N -1.989 -1.502 0.078", "Si -0.499 -0.221 0.364", "N 1.005 1.051 0.809", "O -1.596 0.761 1.110", "O 0.235 -1.351 1.349", "Si 1.365 -2.529 1.410", "O -0.135 -0.161 -1.198", "N -1.011 3.195 2.196", "O 0.193 2.209 -2.327", "O -1.278 -1.511 -3.138", "O 2.321 -0.882 -1.892", "H -2.721 -1.102 -0.516", "H 1.134 2.263 -2.545", "H 1.130 1.220 1.811", "H 0.882 1.963 0.361", "H -0.704 -1.370 -3.904", "H 2.734 -1.951 1.394", "H 1.227 -3.454 0.256", "H 1.181 -3.290 2.669", "H -1.674 -2.359 -0.385", "H -1.326 1.650 1.497", "H -1.874 3.601 2.568", "H -0.348 3.163 2.975", "H -0.638 3.872 1.526", "H -2.439 -1.783 0.954", "H 0.082 1.308 -1.898", "H 1.893 0.681 0.458", "H -0.842 -0.994 -2.391", "H 2.305 -1.847 -1.963", "H 1.387 -0.630 -1.627"], "saddle 3": ["N -1.499 -1.691 -0.156", "Si -0.291 -0.175 0.336", "N 0.877 1.244 0.720", "O -1.647 0.515 0.971", "O 0.581 -1.259 1.251", "Si 1.977 -2.106 1.337", "O 0.070 -0.114 -1.308", "N -1.623 2.897 2.305", "O 2.351 1.220 -1.295", "O -1.952 0.201 -3.167", "O 0.739 -2.471 -2.649", "H -1.951 -2.085 0.673", "H 2.387 2.110 -1.674", "H 1.731 1.305 -0.224", "H 1.322 1.164 1.637", "H -2.457 0.975 -2.879", "H 2.140 -2.966 0.136", "H 1.932 -2.959 2.548", "H 3.144 -1.191 1.426", "H -2.247 -1.399 -0.791", "H -1.581 1.403 1.445", "H -2.560 3.068 2.677", "H -0.987 2.904 3.106", "H -1.384 3.715 1.737", "H -1.002 -2.457 -0.620", "H 0.886 0.430 -1.519", "H 0.416 2.157 0.710", "H -1.229 0.116 -2.503", "H 1.352 -2.917 -2.045", "H 0.509 -1.635 -2.186"], "intermediate 3": ["N -0.441 -2.120 -0.634", "Si -0.020 -0.492 -1.103", "N -1.998 -0.206 -1.466", "O -0.213 0.756 0.005", "O 1.675 -0.704 -0.840", "Si 2.710 -1.371 0.222", "O 0.163 -0.031 -2.710", "N 1.855 1.893 1.303", "O -1.115 -2.081 2.171", "O -1.352 3.141 -0.785", "O -1.971 0.629 2.078", "H -1.321 -2.530 -0.943", "H -1.476 -1.173 2.259", "H -2.578 -0.379 -0.640", "H -2.184 0.758 -1.753", "H 0.620 1.116 0.466", "H 2.249 -1.222 1.628", "H 2.879 -2.827 -0.042", "H 4.039 -0.720 0.090", "H 0.289 -2.827 -0.701", "H 1.090 -0.042 -2.989", "H 1.560 2.833 1.578", "H 2.123 1.408 2.163", "H 2.708 2.005 0.751", "H -0.912 3.388 -1.611", "H -0.843 -2.121 1.221", "H -2.354 -0.808 -2.214", "H -0.927 2.290 -0.523", "H -1.383 0.718 1.286", "H -2.871 0.721 1.733"], "saddle 4": ["N -1.051 0.267 -0.671", "Si -0.246 0.197 1.012", "N 0.604 0.103 2.803", "O -1.154 -1.106 1.562", "O -0.753 1.718 1.439", "Si -1.417 3.162 1.065", "O 1.290 -0.025 0.424", "N 0.673 -3.418 0.131", "O -0.039 1.982 -2.209", "O 0.240 -2.256 -2.368", "O 1.771 0.131 -2.299", "H -0.590 1.158 -1.438", "H 2.650 0.433 -2.569", "H -0.080 0.224 3.556", "H 1.073 -0.792 2.967", "H -1.823 -1.439 0.948", "H -0.380 4.091 0.554", "H -2.012 3.735 2.297", "H -2.484 3.016 0.042", "H -0.930 -0.608 -1.192", "H 0.440 -4.410 0.209", "H 0.094 -2.917 0.810", "H 1.309 0.835 2.921", "H 1.642 -3.319 0.441", "H -2.062 0.421 -0.613", "H -0.608 2.057 -2.989", "H 0.415 -2.677 -1.478", "H 1.453 -0.001 -0.547", "H 1.139 0.920 -2.404", "H 0.835 -1.480 -2.403"], "intermediate 4": ["N -1.187 0.072 -0.852", "Si -0.422 0.124 0.944", "N 0.269 0.136 2.776", "O -1.266 -1.242 1.399", "O -1.165 1.574 1.238", "Si -1.269 3.182 0.966", "O 1.114 0.083 0.402", "N 0.780 -3.490 0.139", "O 0.228 2.124 -2.493", "O 0.263 -2.149 -2.278", "O 1.735 0.066 -2.045", "H -0.866 0.877 -1.417", "H 0.913 1.381 -2.364", "H -0.477 0.202 3.475", "H 0.808 -0.707 2.993", "H -1.840 -1.668 0.747", "H 0.085 3.773 0.819", "H -1.959 3.811 2.118", "H -2.046 3.449 -0.270", "H -0.901 -0.772 -1.379", "H 0.625 -4.499 0.195", "H 0.159 -3.051 0.823", "H 0.894 0.933 2.931", "H 1.736 -3.322 0.460", "H -2.211 0.103 -0.847", "H 0.571 2.877 -1.991", "H 0.461 -2.662 -1.448", "H 1.377 0.073 -0.610", "H 2.694 0.099 -2.173", "H 0.901 -1.379 -2.259"], "saddle 5": ["N 2.465 0.485 0.077", "Si 0.947 -0.586 0.627", "N -0.759 -1.482 0.939", "O 0.527 0.666 1.636", "O 1.006 -1.347 -0.867", "Si 0.541 -1.346 -2.430", "O -0.535 1.088 -0.965", "N -2.014 1.024 2.611", "O 1.438 2.390 -1.958", "O -2.758 -0.168 -0.811", "O 1.829 -1.619 1.618", "H 2.208 1.197 -0.630", "H 1.652 2.022 -2.828", "H -1.544 -1.059 0.412", "H -1.026 -1.487 1.927", "H -0.406 0.747 1.996", "H 1.116 -2.574 -3.041", "H -0.930 -1.411 -2.588", "H 1.068 -0.183 -3.183", "H 3.202 -0.092 -0.339", "H -2.091 1.952 3.034", "H -2.700 0.992 1.853", "H -0.703 -2.461 0.645", "H -2.331 0.357 3.319", "H 2.880 0.983 0.869", "H 0.610 1.865 -1.639", "H -1.889 0.379 -0.928", "H -0.620 1.640 -0.175", "H 2.192 -2.399 1.176", "H -3.374 0.426 -0.359"], "intermediate 5": ["N -1.480 -0.582 1.727", "Si -0.369 0.642 0.612", "N 1.077 0.331 1.993", "O -1.698 0.826 -0.526", "O 0.748 1.722 -0.187", "Si 0.753 2.331 -1.693", "O 0.179 -0.781 -0.212", "N 2.853 -0.789 -1.024", "O -3.120 -1.371 -1.306", "O -1.016 -3.114 -0.501", "O -0.973 1.908 1.675", "H -2.154 -1.076 1.136", "H -2.484 -2.084 -1.087", "H 0.763 0.504 2.951", "H 1.476 -0.611 1.964", "H -2.278 1.554 -0.265", "H -0.318 3.344 -1.907", "H 0.604 1.291 -2.747", "H 2.058 3.011 -1.916", "H -2.020 -0.070 2.429", "H 2.951 -0.542 -2.012", "H 3.353 -1.671 -0.894", "H 1.845 0.983 1.815", "H 3.367 -0.080 -0.496", "H -0.949 -1.304 2.221", "H 1.130 -0.763 -0.505", "H -2.628 -0.547 -1.058", "H -0.510 -2.253 -0.396", "H -0.562 2.755 1.458", "H -0.598 -3.566 -1.248"], "saddle 6": ["N 1.773 0.559 -0.372", "Si 0.133 -0.222 0.431", "N -0.563 -0.003 -1.332", "O 0.492 0.654 1.828", "O -0.724 2.354 0.141", "Si -2.229 2.815 0.458", "O -1.477 -0.613 0.864", "N -0.453 -3.840 1.407", "O 2.039 -2.622 -1.839", "O 1.282 3.465 -1.017", "O 0.878 -1.697 0.466", "H 2.114 0.062 -1.202", "H 2.993 -2.659 -1.679", "H -1.436 -0.525 -1.455", "H -0.792 1.000 -1.399", "H 0.126 1.549 1.666", "H -2.444 4.285 0.260", "H -3.246 2.139 -0.412", "H -2.648 2.530 1.868", "H 1.684 1.556 -0.630", "H 0.140 -4.672 1.458", "H -0.820 -3.684 2.349", "H 0.061 -0.252 -2.106", "H -1.254 -4.088 0.820", "H 2.521 0.505 0.323", "H 1.654 -2.308 -0.985", "H 0.429 3.118 -0.590", "H -1.646 -0.503 1.809", "H 0.342 -2.485 0.824", "H 1.069 3.581 -1.955"], "the products' complex": ["N -1.264 1.774 -2.928", "Si -0.909 1.050 -1.432", "N -2.236 -0.231 -1.084", "O -0.960 2.021 -0.189", "O 1.109 -1.603 0.132", "Si 1.841 -2.968 -0.335", "O 0.403 0.113 -1.665", "N 1.299 2.526 1.135", "O -1.260 -1.616 1.225", "O -1.756 0.989 2.192", "O 2.207 -0.014 1.912", "H -1.191 1.261 -3.803", "H -1.526 -2.510 1.482", "H -3.150 0.202 -0.908", "H -2.368 -0.886 -1.864", "H 0.394 2.357 0.579", "H 1.048 -4.186 0.017", "H 2.060 -3.015 -1.813", "H 3.184 -3.137 0.301", "H -1.934 2.536 -2.994", "H 0.684 -0.560 -0.955", "H 1.984 3.017 0.552", "H 1.099 3.100 1.960", "H 1.695 1.603 1.440", "H -1.614 0.036 2.018", "H -0.325 -1.689 0.849", "H -2.005 -0.804 -0.242", "H -1.498 1.411 1.331", "H 1.823 -0.647 1.228", "H 3.167 -0.129 1.857"], "saddle 7": ["N -1.795 -1.701 -1.064", "Si -1.422 -0.056 -0.979", "N -2.909 0.627 -1.886", "O -1.524 0.640 0.473", "O 0.952 -0.993 -0.275", "Si 1.608 -2.319 -0.924", "O -0.303 0.617 -1.975", "N 0.014 2.659 1.070", "O -0.026 -1.146 2.197", "O 1.997 0.539 3.166", "O 2.548 0.998 0.445", "H -2.711 -2.024 -1.368", "H 0.396 -1.157 1.289", "H -3.004 0.252 -2.839", "H -3.794 0.430 -1.402", "H -0.920 1.466 0.705", "H 1.566 -2.313 -2.419", "H 3.047 -2.484 -0.546", "H 0.914 -3.571 -0.489", "H -1.315 -2.395 -0.501", "H 0.578 0.303 -1.685", "H -0.014 2.900 2.064", "H 0.976 2.385 0.851", "H -0.190 3.515 0.549", "H 2.316 0.781 2.269", "H -0.792 -0.567 2.035", "H -2.854 1.649 -1.982", "H 1.248 -0.067 2.961", "H 1.976 0.228 0.143", "H 3.438 0.805 0.116"], "saddle 8": ["N -1.304 -1.821 -0.901", "Si -0.830 -0.176 -0.811", "N -2.369 0.499 -1.726", "O -0.915 0.649 0.547", "O 1.307 -1.136 -0.139", "Si 1.931 -2.507 -0.723", "O 0.182 0.419 -1.988", "N 0.902 2.497 1.037", "O 0.416 -0.845 2.401", "O -3.206 1.621 1.454", "O 3.033 0.809 0.300", "H -2.288 -2.042 -1.045", "H 0.912 -1.113 1.588", "H -2.505 0.089 -2.657", "H -3.236 0.343 -1.199", "H 0.109 1.789 0.835", "H 1.203 -3.724 -0.247", "H 1.915 -2.568 -2.217", "H 3.358 -2.685 -0.311", "H -0.880 -2.501 -0.277", "H 1.099 0.159 -1.803", "H 0.809 3.326 0.443", "H 0.882 2.789 2.019", "H 1.803 2.010 0.830", "H -3.472 1.054 2.192", "H -0.228 -0.239 1.964", "H -2.294 1.513 -1.861", "H -2.345 1.228 1.126", "H 2.399 0.040 0.147", "H 3.611 0.525 1.023"]}, "run_times": ["search by a learned potential (OrbMol-v2) plus a model of solvation (30 atoms): 871 s on 32 vCPUs (AMD EPYC).", "convergence of saddles, with the descents to their ends, by B3LYP-D4 in C-PCM water, in PySCF, 13 runs (30 atoms): 435 to 1,302 s each on 8 vCPUs (AMD EPYC, Intel Xeon).", "relaxation of the lowest candidates by B3LYP-D4 in C-PCM water, in PySCF, 8 runs (30 atoms): 179 to 610 s each on 8 vCPUs (AMD EPYC, Intel Xeon).", "vibrations by B3LYP-D4 in C-PCM water, in PySCF, 15 runs (30 atoms): 517 to 1,028 s each on 32 vCPUs (AMD EPYC, Intel Xeon).", "def2-TZVPD single points in PySCF, in four functionals in SMD water, and in ωB97M-V also in C-PCM and a vacuum, 23 runs (3 to 30 atoms): 18 to 1,610 s each on 4 vCPUs (AMD EPYC, Intel Xeon).", "search by a learned potential (OrbMol-v2) plus a model of solvation, 3 runs (11 to 16 atoms): 59 to 433 s each on 16 vCPUs (AMD EPYC, Intel Xeon).", "relaxation of the lowest candidates by B3LYP-D4 in C-PCM water, in PySCF, 5 runs (3 to 16 atoms): 17 to 174 s each on 4 vCPUs (AMD EPYC).", "vibrations by B3LYP-D4 in C-PCM water, in PySCF (14 atoms): 98 s on 16 vCPUs (Intel Xeon).", "vibrations by B3LYP-D4 in C-PCM water, in PySCF, 4 runs (3 to 16 atoms): 7 to 267 s each on 4 vCPUs (AMD EPYC).", "search by a learned potential (OrbMol-v2) plus a model of solvation, 2 runs (3 to 6 atoms): 10 to 18 s each on 4 vCPUs (AMD EPYC)."]}